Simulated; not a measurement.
{"formula": "AgCd2GaS4", "space_group": "Pmn2_1", "property": "an insulator's gap by self-consistent GW, the same whatever the starting functional", "method": {"name": "QSGW, starting from the crystal as relaxed in r²SCAN", "program": "VASP 6.6.1; our DFT code", "as_run": ["QSGW, by VASP on top of our DFT code's G₀W₀, on the structure that r²SCAN relaxed in our DFT code, without spin–orbit coupling or phonons. Starting from HSE06, the levels and orbitals are iterated in both G and the screening."], "by_quantity": ["band gap, least direct gap: QSGW"], "in_general": "Quasiparticle self-consistent GW iterates the levels and orbitals until they reproduce themselves, so it doesn't depend on the starting functional. Its screening lacks the attraction between electrons and holes and is too weak, so its gaps were 0.55 eV wider than measured ones on average over 154 crystals (Großmann and colleagues, 2025). Spin–orbit coupling and phonons, which both narrow gaps, are left out. Our DFT code calculates the first step and VASP the further cycles. Our own scripts extrapolate the first step in plane waves and k-points, add the cycles' change, corrected for their coarse mesh, and interpolate onto denser bands."}, "notes": ["QSGW, by VASP on top of our DFT code's G₀W₀, on the structure that r²SCAN relaxed in our DFT code, without spin–orbit coupling or phonons. Starting from HSE06, the levels and orbitals are iterated in both G and the screening."], "values": {"band_gap_by_QSGW_in_eV": 3.01, "least_direct_gap_by_QSGW_in_eV": 3.01}, "structure": {"cell": {"a": 8.178, "b": 6.926, "c": 6.631}, "sites": [["Ag", "2a", 0, 0.1596, 0], ["Cd", "4b", 0.2472, 0.3239, 0.496], ["Ga", "2a", 0, 0.8228, 0.4998], ["S", "2a", 0, 0.1338, 0.6146], ["S", "2a", 0, 0.8201, 0.1557], ["S", "4b", 0.2324, 0.6749, 0.6125]], "relaxed_in": "r²SCAN", "starting_structure": "a measured one from the Crystallography Open Database"}, "notes_on_the_results": {"notes": ["Band gap by QSGW: 3.01 eV, direct, at Γ.", "Between the two edge states HSE06 gives a gap of 2.23 eV, one step of GW from it gives 2.68 and QSGW gives 3.01."], "on_the_method": {"caveats": ["The numerical error is about ±0.09 eV, its largest part from the first step's extrapolations."], "uncertainty_of_the_calculation": {"band gap": "0.09 eV"}}}, "run_times": {"this_calculation": ["Our DFT code, G₀W₀@HSE06 quasiparticle energies with their ground state (16 atoms, 8 k-points, 949 bands, 100 eV screening cutoff): 3.4 min on 4 vCPUs (Intel Xeon).", "Our DFT code, G₀W₀@HSE06 quasiparticle energies with their ground state (16 atoms, 16 k-points, 949 bands, 100 eV screening cutoff): 2.2 min on 16 vCPUs (Intel Xeon).", "Our DFT code, G₀W₀@r²SCAN quasiparticle energies with their ground state, 3 runs (16 atoms, 2 k-points): from 22 s (949 bands, 100 eV screening cutoff) to 1.8 min (1,911 bands, 165 eV screening cutoff) on 4 vCPUs (Intel Xeon), summing to 3.0 min.", "Our DFT code, G₀W₀@r²SCAN quasiparticle energies with their ground state (16 atoms, 2 k-points, 3,679 bands, 260 eV screening cutoff): 1.9 min on 16 vCPUs (Intel Xeon).", "Our DFT code, r²SCAN single point with band energies (16 atoms, 36 k-points, bands at 2 k-points): 20 s on 4 vCPUs (Intel Xeon)."]}}